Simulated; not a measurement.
{"fragment": "MoOF4", "formula": "MoOF4", "covered_by": "Zn*, 16 in the cell, or 14.3 a nm²", "face": "Mo(110)", "about": "Part of a network of reactions for the thermal atomic layer deposition of Mo on itself. The slab was cut from the crystal at rev-vdW-DF2's lattice (a = 3.149 Å), and is 6.7 Å thick, with its lowest 50% of atoms held. In rev-vdW-DF2's tests of this slab with Cl, CO and an adatom, a finer k-mesh than the energies' moved an energy of adsorption by up to 0.03 eV (1.5%), a wider cell (where the site was the same) by 0.02 eV (0.8%), and more held layers by 0.02 eV (0.9%), where the percentages are of those energies' mean size. ", "method": "Plane-wave PAW DFT in our DFT code. rev-vdW-DF2 made the structures and vibrations, from starts that learned potentials proposed, and r²SCAN+rVV10, optB88-vdW and RPBE are single points on those structures. optB88-vdW is close kin to rev-vdW-DF2, so their agreement shows little. RPBE has no dispersion, so it binds large fragments too weakly, to the slab and to each other. A star marks what is adsorbed. Energies are electronic, with no zero-point energy unless they say so. PET-MAD ran with D3 dispersion. The slab is Mo64, with its lowest 32 atoms held, in a cell of 1.12 nm² by 27.5 Å, with a dipole correction. Its k-mesh is 2×2 shifted for structures and 3×3 for energies, which are extrapolated from a Gaussian smearing of 0.2 eV. Each energy had a search for lower electronic states. rev-vdW-DF2's also tested for a magnet, and the other methods have spin only where it found one. In a bond or a structure the slab's atoms are marked (s) and the layer's (l), and z is from the slab's highest atom under the layer alone. Atoms count as bonded within 1.22 times the sum of their covalent radii plus 0.1 Å, and hollows of different stacking aren't told apart. Wavenumbers are with the slab held still, so by the reduced mass the stretch of a bond to one of its atoms is too low, by up to about half where that atom is much the lighter. The layer is held still too, so the stretch of a heavy atom's bond to one of its light atoms can be several times too low. The layer serves as the surface. Its atoms stay near their places in the lowest arrangement found in which all touch the slab, and none of the slab's moves by over about 1.8 Å. Each energy is taken against that layer alone. Whatever the equation names is added to the whole layer. Whether such a layer would form, or last at a process's temperature, isn't tested here.", "the_layer_alone_in_rev-vdW-DF2": {"copies_by_their_bonds": {"Zn to 4 Mo": 16}, "contacts_of_bonding_length_between_copies": {"Zn–Zn": 32}}, "known_errors": ["Against 9 binding energies of H, O and small molecules on Ru, Rh and Ir, derived from measurements, the mean absolute error was 0.33 eV (29% of the mean size) in rev-vdW-DF2, 0.49 (43%) in r²SCAN+rVV10, 0.33 (29%) in optB88-vdW and 0.29 (25%) in RPBE. In rev-vdW-DF2, all of them were too strong. RPBE's error is mostly that of NH₃ and two alkanes, which it binds too weakly or not at all. In rev-vdW-DF2, 7 differences between them of over 0.2 eV (0.61 on average) were 25% off, and 100% had the right sign. So rev-vdW-DF2 missed our pass mark (0.2 eV and 25%, with differences under 50% off and 85% right in sign). Trends between faces are barely tested. No measured case had a halogen, a precursor or a large ligand, or was on Mo or a compound.", "In all 26 whole reactions that were checked against tabulated enthalpies (of metal halides, carbonyls and RuO₄), all four methods put the way from the gaseous precursor to the film too far uphill, by a mean 1.6 to 1.9 eV a molecule (47% to 57% of the mean size). Their spread doesn't show this error, and how it's shared among the steps is unknown.", "That check is of clean faces. Among spectators only two values were checked, water's binding among O on Ru and CO's barrier to burning among O on Rh (with 0.44 of a layer, against the measured 0.5), and the mean absolute error was 0.18 eV (20% of the mean size) in rev-vdW-DF2, 0.33 (37%) in r²SCAN+rVV10, 0.18 (21%) in optB88-vdW and 0.27 (30%) in RPBE. These are too few for a pass.", "A lower arrangement may exist. A fragment that is no step's reactant has seldom had such a start.", "Of 161 random states and tops on covered faces, a search twice as long from another seed found one lower by over 0.1 eV for 29 (18%), by 1.12 eV at most, and only a higher one for 25. It found one for 1 of the 2 that had none.", "In 14 random cases with no spin in the narrower cells, VASP's r²SCAN+rVV10 gave the saddles' heights over their two ends within 0.008 eV of this program's on average (1.0% of their mean size), and 0.04 eV at worst."], "search": "The learned potential PET-MAD relaxed 112 starts, and then 96 changes to the lowest. The starts brought the free molecule down onto the layer, so a lower form may lie behind a barrier. Another learned potential relaxed the lowest again, with more starts. DFT relaxed 5 of the proposed structures.", "reaction": "MoOF4(g) → MoOF4*", "its_energy_eV": {"covered": {"rev-vdW-DF2": -1.21, "r²SCAN+rVV10": -1.96, "optB88-vdW": -1.4, "RPBE": -0.3, "range": "1.66 eV, 136% of their mean size (0.75 eV without RPBE)", "signs": "agree"}, "clean": {"rev-vdW-DF2": -3.61, "r²SCAN+rVV10": -4.19, "optB88-vdW": -3.7, "RPBE": -2.01}}, "rise_from_the_clean_face_eV": {"rev-vdW-DF2": 2.4, "r²SCAN+rVV10": 2.24, "optB88-vdW": 2.3, "RPBE": 1.71, "range": "0.69 eV, 32% of their mean size (0.16 eV without RPBE)", "signs": "agree"}, "in_rev-vdW-DF2": {"bonded": "F to 1 Zn (×4)", "bonded_on_the_clean_face": "Mo to 4 Mo; F to 1 Mo (×3); O to 3 Mo", "bonds_to_the_slab_Å": {"F2–Zn(l)": [2.26], "F3–Zn(l)": [2.22], "F4–Zn(l)": [2.26], "F5–Zn(l)": [2.22]}, "own_bonds_Å": {"Mo1–F2": 1.96, "Mo1–F3": 1.96, "Mo1–F4": 1.96, "Mo1–F5": 1.96, "Mo1–O6": 1.66}, "bader_charge_e": -0.95, "bader_charges_e": {"Mo1": 2.5, "F2": -0.69, "F3": -0.68, "F4": -0.69, "F5": -0.68, "O6": -0.71}, "work_function_eV": {"the_layer_alone": 4.59, "with_it": 4.93}, "moment_of_the_cell_μB": 0.97, "wavenumbers_cm-1": "37 44 58 90 98 108 176 198 203 214 251 265 266 463 521 523 540 1041", "structure_Å": "Mo1 0.00 0.00 5.07; F2 -1.51 1.07 4.42; F3 -1.05 -1.49 4.36; F4 1.51 -1.07 4.42; F5 1.05 1.49 4.36; O6 0.00 0.00 6.72; Zn(l) -1.84 1.30 2.20; Zn(l) -0.99 -1.40 2.15; Zn(l) 1.84 -1.30 2.20; Zn(l) 0.99 1.40 2.15"}, "notes": ["MoOF4* is bound differently on the clean face (Mo to 4 Mo; F to 1 Mo (×3); O to 3 Mo), so the two faces' values are of unlike states."], "doubts": ["Some of these results are doubtful; see the notes after them."], "notes_on_the_results": {"doubts": ["On PET-MAD 55 of 112 starts of MoOF4* on the clean face broke up, so it may split as it lands. Its state is only the lowest that stayed whole."]}, "run_times": ["a search for a fragment's layers with the learned potential PET-MAD (89 atoms): 1,170 s on 16 vCPUs (AMD EPYC).", "anneals by molecular dynamics, and relaxations with a learned potential, and not DFT (80 atoms): 114 s on one shared H100.", "relaxations with a learned potential, and not DFT, 2 runs (80 to 86 atoms): 1 to 22 s each on one shared H100.", "rev-vdW-DF2 relaxation of a slab in our DFT code, 6 runs (80 to 86 atoms): 41 to 647 s each on 16 vCPUs (AMD EPYC, Intel Xeon).", "rev-vdW-DF2 single point on a slab in our DFT code, with a search for lower electronic states, 4 runs (80 to 86 atoms): 30 to 853 s each on 16 vCPUs (AMD EPYC, Intel Xeon).", "a search for a fragment's poses with the learned potential PET-MAD (86 atoms): 513 s on 16 vCPUs (AMD EPYC).", "r²SCAN+rVV10 single point on a slab in our DFT code, with a search for lower electronic states, 2 runs (80 to 86 atoms): 274 to 526 s each on 16 vCPUs (AMD EPYC, Intel Xeon).", "optB88-vdW single point on a slab in our DFT code, with a search for lower electronic states, 2 runs (80 to 86 atoms): 66 to 397 s each on 16 vCPUs (AMD EPYC).", "RPBE single point on a slab in our DFT code, with a search for lower electronic states, 2 runs (80 to 86 atoms): 69 to 508 s each on 16 vCPUs (AMD EPYC, Intel Xeon).", "rev-vdW-DF2 force constants of an adsorbate by finite differences in our DFT code (86 atoms): 1,315 s on 16 vCPUs (AMD EPYC)."]}